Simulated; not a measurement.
{"formula": "PbCO3", "space_group": "Pnma", "property": "point defect", "of": {"defect": "interstitial H"}, "method": {"name": "HSE06 supercell at one k-point, with the atoms held where r²SCAN left them after a search in PBEsol, and corrected for its size", "program": "VASP 6.6.1, with our DFT code for the band gap and the permittivities, and pydefect 0.10.1 for the correction", "known_error": "Hydrogen's levels were 0.09 eV from measured ones on average in eight semiconductors, though in wide gaps it came out deep where a shallow state is also seen."}, "notes": ["Charges from +1 to −1 were calculated, in a supercell of 80 atoms whose images lie 10.5 Å apart. There, at one mean-value k-point, away from Γ, VASP relaxed twelve defect structures with PBEsol, and then, with r²SCAN, the best at each charge that the defect held. A relaxation stops, often at its first step in the second functional, once it is predicted to gain under 4 meV more in the first or 8 meV in the second, and that gain is counted. One that runs out of steps may have up to 50 meV left. The size correction (after Kumagai and Oba) uses a static permittivity of 20 to 34 by axis.", "Only its likeliest places were calculated, so a lower one may have been missed. Only the nearest neighbours are listed, so longer bonds may be left out.", "In such a compound of Pb, HSE06's gap may be too wide as well as too narrow, and the levels' depths err with it.", "The remaining notes are on the crystal's structure and ground state.", "The gap in r²SCAN is typically 20 to 30% too narrow, by our tests.", "With spin–orbit coupling a gap in r²SCAN is usually too narrow, so it needn't be nearer the real one than the gap without."], "structure": {"cell": {"a": 6.094, "b": 5.189, "c": 8.529}, "sites": [["Pb", "4c", 0.2459, 0.25, 0.0831], ["C", "4c", 0.0886, 0.25, 0.7397], ["O", "4c", 0.097, 0.25, 0.5888], ["O", "8d", 0.0906, 0.0351, 0.8155]], "relaxed_in": "r²SCAN", "starting_structure": "a calculated one from the Materials Project"}, "values": {"host_band_gap_eV": 4.63, "stable_charges": [1, -1], "transition_levels": [{"charges": "+1/-1", "above_valence_band_eV": 3.17, "below_conduction_band_eV": 1.46}]}, "ground_state": {"method": "r²SCAN", "program": "our DFT code", "energy_above_hull_meV_per_atom": 0, "magnetic_order": "none"}, "notes_on_the_results": {"notes": ["VASP then ran HSE06 on four of the defect's structures and on the perfect cell, with the atoms held. Those are the states that were stable in r²SCAN or might become so, and the hybrid hasn't tested any other charge. The valence-band top is the perfect cell's highest level, moved by r²SCAN's step from its k-point to the true top, and the gap of 4.6 eV is HSE06's by our DFT code. These values leave out spin–orbit coupling, which narrows the ground state's gap by 0.27 eV.", "As the Fermi level rises through the gap, the defect's charge goes from +1 to −1. (+1/−1) lies 3.17 eV above the valence-band top and 1.46 eV below the conduction-band bottom. It takes more than one electron at once (negative U), and there the charge 0 lies 1.45 eV higher by a hydrogen-like estimate.", "Counting from the valence-band top, the study from r²SCAN's energies, in the same gap, has (+1/−1) at 2.98 eV.", "At a charge of +1, it has 1 O at 1.05 Å. At a charge of −1, it has 1 C at 1.09 Å.", "The remaining notes are on the crystal's structure and ground state.", "The crystal's relaxation began in space group P2_1/c with 20 atoms in the primitive cell, and ended within 0.03 Å of the higher symmetry of space group Pnma."]}, "run_times": {"this_property": ["Our DFT code, r²SCAN single point, 2 runs (20 atoms): 13 s (36 k-points) and 24 s (144 k-points) on 4 vCPUs (AMD EPYC).", "Our DFT code, HSE06 single point with band energies (20 atoms, 24 k-points, bands at 1 k-point): 44 s on 16 vCPUs (AMD EPYC).", "Our DFT code, r²SCAN single point with band energies (20 atoms, 90 k-points, bands at 4 k-points): 19 s on 4 vCPUs (AMD EPYC).", "Our DFT code, r²SCAN DFPT Γ-point phonons, permittivity and Born charges with their ground state (20 atoms, 36 k-points, further k-points of its own for the field's response): 36 s on 16 vCPUs (AMD EPYC).", "pydefect, finite-size charge corrections, 21 runs: 1 to 5 s each on 4 vCPUs, summing to 51 s.", "Its runs, timed or not, include those on the perfect crystal, and the semilocal search for the defect's structures."]}}